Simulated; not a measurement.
{"series": "F in place of O, in a stack of amorphous HfO₂ between TiN(001) electrodes with 5.2 more O per nm², by its depth", "what_changes": "its depth", "about": "These values are gathered from the members' own records, and the series may have further members that aren't given here. A pair of members is compared in the methods that have both. The methods disagree on it if two put it in opposite orders, each by more than any stated margin, and it's otherwise too close to tell if one is within that margin. Signs are counted likewise. A percentage is null where the mean size is within the margin. Agreement between methods doesn't show that they're right.", "quantities": [{"quantity": "the formation energy at the electrode's Fermi level, with atoms from their elements, in eV", "methods_and_checks": ["Plane-wave PAW DFT, with waves that fade out about a cutoff of 510 eV and end at 561, a shifted 2×2×1 k-mesh and 0.2 eV of Gaussian smearing, extrapolated to none. The meta-GGA r²SCAN relaxed all the atoms, and so did the screened hybrid HSE06 for a defect that was put over 3.5 Å into the oxide. The other values, with the meta-GGA LAK's and the GGA PBEsol's, are single points on r²SCAN's structures. Each functional's last run had a search for lower electronic states, and a free spin unless a note says otherwise. A hybrid gives the oxide the widest gap of these, and is the least suited to the metal. Against 10 measured barriers for electrons, in stacks with stoichiometric interfaces, HSE06 was 1.34 eV off on average (42% of their size), mostly too low. That failed our check, as it did no better between like cases than predicting no change. Against 8 measured barriers for electrons, in stacks with oxidised interfaces, HSE06 was 0.80 eV off on average (25% of their size), mostly too low. That failed our check, as it did no better between like cases than predicting no change. A defect's shift of the barrier had the measured sign in 9 of 9 cases in HSE06, as a median over sites, though 7 of those medians were under 0.1 eV. No formation energy or size of a shift was checked. The members also differ in their sites' own bonding. The cell is neutral, so any charge on the defect comes from the electrodes, whose Fermi level sets it. Every value is for this cell's 8.6 × 10¹³ defects per cm², with no correction to a lone defect. Inside the oxide that density favours smaller charges, lowers a positive defect's levels and raises a negative one's. No value has vibrations or temperature. In r²SCAN this glass's bands lie about 0.3 eV higher in its middle than near its faces, which a charged defect feels, and which the given edges average out. "], "members": [{"member": "1.9 Å from the electrode's outer plane at interface 1, where O287 had one Hf and one Ti", "HSE06": -1.11, "LAK": -1.02, "r²SCAN": -1.05, "PBEsol": -1.04}, {"member": "5.2 Å from the electrode's outer plane at interface 1, in the amorphous HfO₂, where O142 had three Hf", "note": "Its charge state is +1 in HSE06, LAK and r²SCAN. ", "HSE06": -0.99, "LAK": -1.06, "r²SCAN": -1.03}, {"member": "9.5 Å from the electrode's outer plane at interface 1, in the amorphous HfO₂, where O158 had four Hf", "note": "Its charge state is +1 in HSE06, LAK and r²SCAN. In r²SCAN the bonding also changed over 5 Å from the defect (Hf168–O259), which is particular to this model, and the bands' shifts include that dipole.", "HSE06": -0.48, "LAK": -0.61, "r²SCAN": -0.51}], "agreement": {"margin": 0.05, "all methods": {"on_each_member's_sign": {"agree": 3, "disagree": 0}, "on_each_pair's_order": {"agree": 2, "disagree": 0, "too_close_to_tell": 1}}, "LAK against HSE06": {"on_each_member's_sign": {"agree": 3, "disagree": 0}, "on_each_pair's_order": {"agree": 2, "disagree": 0, "too_close_to_tell": 1}, "mean_difference": -0.0367, "mean_absolute_difference_as_percent_of_the_mean_size": 11.2, "mean_absolute_difference_in_changes_between_members_as_percent_of_their_mean_size": 34.9}, "r²SCAN against HSE06": {"on_each_member's_sign": {"agree": 3, "disagree": 0}, "on_each_pair's_order": {"agree": 2, "disagree": 0, "too_close_to_tell": 1}, "mean_difference": -0.00333, "mean_absolute_difference_as_percent_of_the_mean_size": 5.0, "mean_absolute_difference_in_changes_between_members_as_percent_of_their_mean_size": 15.9}}}]}